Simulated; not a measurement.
{"formula": "YbClF", "space_group": "P4/nmm", "property": "band gap", "method": {"name": "HSE06, without phonons or spin–orbit coupling, but for the values that name the coupling", "program": "dft", "known_error": "In our tests on two compounds of divalent ytterbium, HSE06's gap without spin–orbit coupling was 0.3 and 0.85 eV narrower than the measured one."}, "notes": ["The change that spin–orbit coupling makes to the gap is from HSE06 made self-consistent with it.", "HSE06 puts ytterbium's filled 4f levels too high, so a gap that starts from them is too narrow, and far too narrow with the coupling.", "The remaining notes are on the crystal's structure and ground state.", "r²SCAN binds trivalent Yb too weakly, by about 0.6 eV for each Yb atom beyond its usual error, and divalent YbCl₂ by 0.4, in our tests against measurement.", "r²SCAN puts ytterbium's filled 4f states too high, so the real gap may be much wider than r²SCAN's."], "structure": {"origin_choice": 2, "cell": {"a": 3.883, "c": 6.83}, "sites": [["Yb", "2c", 0.25, 0.25, 0.2045], ["Cl", "2c", 0.25, 0.25, 0.6445], ["F", "2a", 0.75, 0.25, 0]], "relaxed_in": "r²SCAN", "starting_structure": "a calculated one from the Materials Project"}, "values": {"band_gap_eV": 3.24, "gap_type": "indirect, but nearly direct", "valence_top_at": "A", "conduction_bottom_at": "Γ", "least_direct_gap_eV": 3.25, "least_direct_gap_at": "Γ", "band_gap_with_spin_orbit_eV": 2.61, "gap_type_with_spin_orbit": "direct, or nearly so", "least_direct_gap_with_spin_orbit_eV": 2.61}, "ground_state": {"method": "r²SCAN", "program": "dft", "energy_above_hull_meV_per_atom": 0, "band_gap_eV": 0.96, "band_gap_with_spin_orbit_eV": 0.5, "magnetic_order": "none"}, "run_times": {"this_property": ["HSE06 single point with band energies, 2 runs (6 atoms, bands at 2 k-points): 15 s (75 k-points) and 36 s (144 k-points) on 16 vCPUs (AMD EPYC).", "HSE06+SOC single point with band energies (6 atoms, 75 k-points, bands at 2 k-points): 88 s on 16 vCPUs (AMD EPYC).", "Together these used 37 vCPU-minutes."]}}